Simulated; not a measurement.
{"formula": "YScInGa", "space_group": "F-43m", "property": "plasma frequency and Fermi velocity", "method": {"name": "r²SCAN", "program": "The DFT code and BoltzTraP2 26.3.1", "known_error": "In our tests on 28 metals, its plasma frequencies missed the measured ones by 13% in the median and were mostly too high, most of all in the magnets Fe and FeSn, at 1.7 and 2.6 times the measured."}, "notes": ["BoltzTraP2 interpolated the bands from 195 irreducible k-points. The sums over the Fermi surface are at 300 K, without spin–orbit coupling. The plasma frequency is Drude's, unscreened. All electrons are taken to have one mean free path λ, which isn't calculated. Correlations that make electrons heavier are left out."], "values": {"plasma_frequency_eV": 3.92, "rms_fermi_velocity_1e5_m_per_s": 5.42, "resistivity_times_mean_free_path_1e-16_ohm_m2": 20.2}, "structure": {"cell": {"a": 7.129}, "sites": [["Y", "4a", 0, 0, 0], ["Sc", "4b", 0.5, 0.5, 0.5], ["In", "4c", 0.25, 0.25, 0.25], ["Ga", "4d", 0.75, 0.75, 0.75]], "relaxed_in": "r²SCAN", "starting_structure": "a calculated one from the Alexandria database"}, "ground_state": {"method": "r²SCAN", "program": "dft", "energy_above_hull_meV_per_atom": 120, "magnetic_order": "none"}, "notes_on_the_results": {"notes": ["On their own k-mesh, these sums have 0.45 states per eV and atom at the Fermi level."]}, "run_times": {"this_property": ["r²SCAN single point with band energies, 5 runs (4 atoms, 8×8×8 k-mesh): from 8 s (bands at 35 k-points) to 19 s (bands at 320 k-points) on 4 vCPUs (Intel Xeon), summing to 66 s.", "BoltzTraP2, band interpolation and Boltzmann transport, 3 runs (4 atoms, 3 bands): from 7 s (195 irreducible k-points) to 12 s (84 irreducible k-points) on 4 vCPUs (AMD EPYC), summing to 28 s.", "Together these used 6.3 vCPU-minutes."]}}